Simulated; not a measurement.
{"formula": "Ru2AlGe", "space_group": "P4/mmm", "property": "Mössbauer parameters", "of": {"nucleus": "99Ru"}, "method": {"name": "r²SCAN", "program": "dft", "known_error": "In our tests its isomer shifts missed 11 measured ones by 0.06 mm/s on average, of a range of 1.9."}, "notes": ["The parameters are for atoms at rest. Velocities are for the γ ray of 89.4 keV. The coupling is eQVzz, for the excited level's tabulated quadrupole moment Q of +231 mb (Stone, IAEA, INDC(NDS)-0833, 2021).", "The isomer shift is against Ru metal, from the density at the nucleus by a straight line that is fitted to the measured shifts of 11 sites. Four of those are complex ions, which we calculated in salts of our own choice. We haven't compared this nucleus's calculated couplings with measured ones."], "values": {"sites": {"Ru": {"isomer_shift_mm_per_s": -0.53, "quadrupole_coupling_mm_per_s": -0.24, "Vzz_1e21_V_per_m2": -3.11, "asymmetry": 0.12, "Vzz_axis": "at right angles to c"}}}, "structure": {"cell": {"a": 4.215, "c": 2.987}, "sites": [["Ru", "2e", 0, 0.5, 0.5], ["Al", "1a", 0, 0, 0], ["Ge", "1c", 0.5, 0.5, 0]], "relaxed_in": "r²SCAN", "starting_structure": "a calculated one from the Open Quantum Materials Database"}, "ground_state": {"method": "r²SCAN", "program": "dft", "energy_above_hull_meV_per_atom": 2, "magnetic_order": "none"}, "notes_on_the_results": {"notes": ["By Löwdin's projections, Ru's d orbitals hold 7.62 electrons, and dxy + dx²−y² − (dxz + dyz)/2 − dz² is −0.09, with z along the axis of Vzz. These counts move charge from anions to cations, so they compare only between sites with like neighbours, and to about 0.03 electron. A positive imbalance makes Vzz more positive, but uneven p orbitals, which aren't counted, often outweigh it."]}, "run_times": {"this_property": ["r²SCAN single point with electric field gradients (4 atoms, 18,772 k-points): 10 s on 16 vCPUs (AMD EPYC).", "r²SCAN single point with electric field gradients (4 atoms, 7,200 k-points): 18 s on 4 vCPUs (AMD EPYC).", "r²SCAN single point (4 atoms, 3,872 k-points): 15 s on 4 vCPUs (AMD EPYC).", "Together these used 4.9 vCPU-minutes."]}}